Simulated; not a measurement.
{"formula": "Ca2Al2SiO7", "space_group": "P2_1", "property": "band gap", "method": {"name": "HSE06, without phonons or spin–orbit coupling, but for the values that name the coupling", "program": "dft"}, "notes": ["Coordinates of k are in the reciprocal axes of the conventional cell."], "caution": "The crystal's structure or ground state is in some doubt; see the notes after the results.", "structure": {"cell": {"a": 5.044, "b": 7.674, "c": 7.698, "beta": 90.76}, "sites": [["Ca", "2a", 0.0042, 0, 0.3974], ["Ca", "2a", 0.0213, 0.32, 0.0721], ["Al", "2a", 0.4626, 0.5251, 0.8938], ["Al", "2a", 0.4982, 0.6662, 0.256], ["Si", "2a", 0.4472, 0.8114, 0.6068], ["O", "2a", 0.1978, 0.0247, 0.1119], ["O", "2a", 0.236, 0.3097, 0.3968], ["O", "2a", 0.2996, 0.7491, 0.425], ["O", "2a", 0.3023, 0.3338, 0.8216], ["O", "2a", 0.3077, 0.5741, 0.0902], ["O", "2a", 0.3105, 0.0008, 0.6441], ["O", "2a", 0.3204, 0.6832, 0.7535]], "relaxed_in": "r²SCAN", "starting_structure": "a calculated one from the Alexandria database"}, "values": {"band_gap_eV": 6.12, "gap_type": "indirect", "valence_top_at": "zone-boundary point k = (0.5, 0, 0)", "conduction_bottom_at": "Γ", "least_direct_gap_eV": 6.49, "least_direct_gap_at": "Γ", "band_gap_with_spin_orbit_eV": 6.12}, "measured": ["Measured on Ca2Al2SiO7 (tetragonal, P-421m): optical gap 5.74 eV (powder, host absorption edge, undoped, diffuse reflectance)."], "ground_state": {"method": "r²SCAN", "program": "dft", "energy_above_hull_meV_per_atom": 0, "band_gap_eV": 5.11, "magnetic_order": "none"}, "notes_on_the_results": {"notes": ["Spin–orbit coupling doesn't change the gap in r²SCAN on this structure, and so is taken not to change HSE06's.", "The remaining notes are on the crystal's structure and ground state.", "Learned potentials relaxed some other structures of this formula and put them higher, and DFT didn't calculate them, so one may still be lower."], "on_the_method": {"known_error": "In our tests on 19 crystals other than halides to which it gave over 6 eV, HSE06 missed the measured gap, mostly an edge of absorption, by 0.65 eV on average, and was usually too narrow."}}, "run_times": {"this_property": ["HSE06 single point (24 atoms, 16 k-points): 18 s on 16 vCPUs (AMD EPYC).", "r²SCAN+SOC single point with band energies (24 atoms, 45 k-points, with a search for the band edges over many further k-points): 85 s on 16 vCPUs (AMD EPYC).", "Together these used 27 vCPU-minutes.", "Of these, the runs added for a study of the band edges with spin–orbit coupling (methods run: r²SCAN+SOC) used 23 vCPU-minutes.", "A calculation may also rest on runs that weren't added for it."]}}